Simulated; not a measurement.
{"film": "amorphous InGaZnO₄ of low density (4.75 g/cm³)", "defect": "one H in an oxygen vacancy", "method": "Plane-wave PAW DFT in VASP 6.6.1, with the potentials In_d, Ga_d_GW, Zn, O and H, at 450 eV, in a periodic amorphous cell of about 72 metal atoms, made self-consistent at the one k-point (¼, ¼, ¼). Each run begins with a rough one in PBEsol, which in a charged cell gives a BRMIX warning, as it starts from neutral atoms. Every run is a single point at a structure that r²SCAN relaxed in our DFT code, in a cell that a learned potential had quenched. A defect's structure is a minimum from a search about one site. It needn't be the lowest there, nor its charge the stable one. The cell has one defect for about 100 O, and a uniform background cancels any charge. Its O are matched to the perfect film's by the least movement, which also names any vacant site, and a distance from the defect is from the nearest of that site and its H. r²SCAN and LAK are meta-GGAs, and HSE06 is a screened hybrid. A quadrupole coupling, as NMR sees it, is C_Q = eQV_zz/h, where V_zz is the largest principal value in size of the electric field gradient at the nucleus, with the atoms at rest and no spin. η is that tensor's asymmetry, from 0 to 1, and near 1 the sign of C_Q means little. Q is 2.85783 for ²H, −25.58 for ¹⁷O, 772 for ¹¹⁵In, 107 for ⁷¹Ga and 122 for ⁶⁷Zn, in mb (Pyykkö, Mol. Phys. 116, 1328, 2018), the last good to 8%. The cores are frozen, so their polarisation is left out. The atoms described are any H, any hydroxyl's O, the nearest metal to any H on metal and, where electrons are trapped, the nearby metal or pair of metals whose spheres gain most s electrons in r²SCAN. Beside an H, those must also match the metals that hold the electrons in our DFT code. If that leaves no O or no metal, the most changed one is added, which is that within 4 Å whose 1s level the defect moves most, up or down. In, Ga and Zn count as bonded to O within 2.65, 2.35 and 2.5 Å, and to H within 2.45, 2.2 and 2.25, and H to O within 1.3.", "film's_making": "The film is modelled by 8 cubic, periodic and stoichiometric cells of 168 atoms, with no surface and no hydrogen of their own. A learned potential cooled each from a melt, at 10 K/ps from 1,900 to 700 K, in a swollen box that it then released, which left it less dense, with wider voids. r²SCAN relaxed the cells to zero pressure, though a cube keeps a shear stress of about 1 GPa, and aged them: it put a vacancy (neutral, and +2) or a proton at each O, or a hydride beside each metal atom, relaxed, undid that and relaxed again, and kept any form that was over 0.04 eV lower with no O–O or metal–metal bond. A wider search can still find lower ones. A sputtered or ALD film isn't made so, and its structure may differ.", "known_errors": "Against PySCF's r²SCAN with all electrons in 11 small molecules, the gradients at In, Ga and Zn were on average 10 to 12% too small with the usual potentials, and 2 to 4% with semicore ones, which free the next s and p shells. With either they were about 4% too small at O, and 3% too large at H. In four cells of amorphous InGaZnO₄, semicore potentials raised In's by 10%, Ga's by 9% and Zn's by 4%. No value here is corrected for that. In five defects' cells with the usual potentials, a cutoff of 600 eV or four k-points moved an element's in r²SCAN by under 1% on average. No larger cell was tried, and no second code has repeated a film.", "lab_check": "Against seven measured couplings of Zn, Ga and O in crystalline oxides and hydroxides, r²SCAN's median miss was 20%, which misses our bar of 15%, LAK's 20% and HSE06's 18%. r²SCAN's were 20 to 26% too small at three Ga, 43% at the one Zn, and up to 17% too large at three O. With semicore potentials, which we tried afterwards, its median miss was 18%. We found none at In or H, or in a film.", "series": "Quadrupole couplings: single H atoms in oxygen vacancies in amorphous InGaZnO₄ of low density (4.75 g/cm³)", "cell": {"name": "cell 2, site 127", "atoms_with_no_defect": "In24 Ga24 Zn24 O96", "side_Å": 13.91, "film's_density_g/cm³": 4.75}, "charge": "+1", "hydrogen_is": "H on metal", "metals_about_the_vacant_site_in_the_perfect_film": "InGa2", "atoms_within_4_Å_of_the_defect_or_described_below,_by_their_numbers_in_this_cell,_xyz_in_Å": "the vacant site: 0.51 -0.16 0.10; H 167: 0.00 0.00 0.00; In 16: -0.65 -1.18 -1.19; O 158: 1.18 -2.41 -1.01; Ga 36: 2.70 -1.50 -0.61; O 131: 2.61 0.07 -1.57; Ga 46: 0.31 2.74 0.41; O 74: -1.82 -2.20 0.30; O 146: 0.42 2.44 -1.48; O 166: -1.49 0.14 -2.62; O 96: -0.43 2.41 1.99; Zn 57: 2.54 1.92 -1.17; Zn 65: -1.10 -2.21 2.05; Zn 69: -0.19 0.92 3.09; O 100: 2.21 2.63 0.59; Ga 26: -0.51 1.63 -2.92; O 89: 3.20 -2.01 1.07; Zn 53: 2.75 -0.83 2.72; O 144: -0.90 -0.86 3.38; O 133: 1.83 0.89 3.31; O 86: 1.52 -2.22 3.25; Zn 66: 3.16 1.88 2.14; O 154: -0.74 -2.51 -2.93", "about_this_form": ["The film doesn't go back once this defect is undone, so its changes include a lasting rearrangement."], "nuclei": [{"nucleus": "²H of atom 167", "is": "an H on metal", "neighbours_(and_how_many_O_each_metal_has)": "In at 1.80 Å (4 O); nearest O at 2.86 and 2.87 Å", "C_Q_MHz": {"r²SCAN": 0.049, "LAK": 0.051, "HSE06": 0.05}, "η": {"r²SCAN": 0.03, "LAK": 0.04, "HSE06": 0.04}}, {"nucleus": "¹⁷O of atom 166", "is": "the most changed O within 4 Å", "neighbours_(and_how_many_O_each_metal_has)": "Ga at 1.81 Å (4 O), Zn at 2.03 Å (4 O), In at 2.12 Å (4 O)", "from_the_defect_Å": 3.02, "in_the_perfect_film": "Ga at 1.81 Å (4 O), In at 2.06 Å (5 O), Zn at 2.09 Å (4 O)", "moved_from_there_Å": 0.07, "in_the_perfect_film_in_r²SCAN": {"C_Q_MHz": 5.61, "η": 0.19}, "C_Q_MHz": {"r²SCAN": 5.34, "LAK": 4.98, "HSE06": 5.47}, "η": {"r²SCAN": 0.32, "LAK": 0.35, "HSE06": 0.32}}, {"nucleus": "¹¹⁵In of atom 16", "is": "the nearest metal to an H on metal", "neighbours": "O at 2.12, 2.15, 2.19 and 2.21 Å; H at 1.80 Å; nearest metal Ga at 3.31 Å", "from_the_defect_Å": 1.8, "in_the_perfect_film": "O at 2.06, 2.09, 2.15, 2.18 and 2.23 Å; nearest metal Ga at 3.06 Å", "moved_from_there_Å": 0.23, "in_the_perfect_film_in_r²SCAN": {"C_Q_MHz": -163, "η": 0.75}, "C_Q_MHz": {"r²SCAN": 289, "LAK": 283, "HSE06": 302}, "η": {"r²SCAN": 0.83, "LAK": 0.84, "HSE06": 0.84}}], "other_atoms_within_4_Å": {"columns": "the atom (and its neighbours), its distance from the defect in Å, C_Q in MHz in the perfect film in r²SCAN, the same here in r²SCAN, LAK and HSE06, and η here in r²SCAN", "rows": ["O 158 (InGa2) 2.60 4.07 5.52 5.15 5.76 0.48", "Ga 36 (4 O) 2.67 15.6 27.3 27.3 28.2 0.41", "O 131 (InGaZn) 2.70 5.20 5.50 5.05 5.71 0.23", "Ga 46 (4 O) 2.79 -19.3 30.8 30.8 31.9 0.71", "O 74 (InGaZn) 2.87 5.13 5.25 4.90 5.37 0.31", "O 146 (InGa2Zn, was InGa2) 2.88 5.04 -3.73 -3.51 -3.83 0.39", "O 96 (InGaZn) 3.16 3.44 4.52 4.26 4.65 0.64", "Zn 57 (4 O, was 3 O) 3.18 52.7 32.1 32.8 32.9 0.05", "Zn 65 (3 O) 3.21 50.0 43.5 44.3 44.3 0.66", "Zn 69 (4 O) 3.23 23.2 28.0 28.3 -29.2 0.99", "O 100 (InGaZn2) 3.31 2.98 -2.21 -2.11 -2.32 0.63", "Ga 26 (4 O) 3.39 -13.7 -14.3 -14.2 -15.1 0.72", "O 89 (In2GaZn) 3.41 4.18 3.22 3.07 3.36 0.96", "Zn 53 (4 O) 3.51 43.9 46.0 46.9 46.5 0.55", "O 144 (GaZn2) 3.61 5.04 5.31 5.06 5.38 0.18", "O 133 (Zn4) 3.63 3.13 2.45 2.27 2.50 0.28", "O 86 (InGaZn) 3.90 5.26 4.57 4.23 4.80 0.66", "Zn 66 (4 O) 3.92 22.0 25.2 25.6 25.4 0.61", "O 154 (In2Ga) 3.93 4.86 5.20 4.96 5.40 0.31"]}, "run_times": ["r²SCAN ground state, with core levels and field gradients, in VASP, 2 runs (168 atoms): 542 to 572 s each on 16 vCPUs (Intel Xeon).", "LAK ground state, with core levels and field gradients, in VASP (168 atoms): 1,299 s on 16 vCPUs (AMD EPYC).", "HSE06 ground state, with core levels and field gradients, in VASP (168 atoms): 3,354 s on 16 vCPUs (AMD EPYC)."]}